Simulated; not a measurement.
{"formula": "Cu2CoSnS4", "space_group": "I-42m", "property": "the electronic and static permittivities, Born charges and optical vibrations at Γ", "method": {"name": "the dielectric response, starting from the crystal as relaxed in r²SCAN+D4", "program": "our DFT code", "run_in": "r²SCAN+D4, with PBEsol+U's ε∞", "by_quantity": ["birefringence: PBEsol+U, on the structure from r²SCAN+D4, of the electrons alone, at long wavelengths; in size", "electronic permittivity: PBEsol+U, on the structure from r²SCAN+D4", "refractive index: PBEsol+U, on the structure from r²SCAN+D4, of the electrons alone, at long wavelengths"], "in_general": "Perturbation theory gives the electronic permittivity and, except in most magnets, the Born charges. Where it can't take the ground state's functional, another stands in. Harmonic vibrations give the ions' part. Against measurements, r²SCAN's electronic permittivity was typically 5% off (HSE06's 2%), at worst 31% high or 66% low, and the top frequency 3%. Across 120 crystals, r²SCAN's static permittivity was typically 4% off below 20, and 21% above. Our DFT code gives the electrons' response and force constants. A repeat uses VASP. Our own scripts take slopes where runs give only forces or Berry phases, impose symmetry and sum rules, find the modes, and apply Gonze and Lee's formulas."}, "caution": "Some of these results are doubtful; see the notes after them.", "values": {"electronic_permittivity": "12.85 (in PBEsol+U, on the structure from r²SCAN+D4)", "static_permittivity": 14.6, "refractive_index": "3.585 (in PBEsol+U, on the structure from r²SCAN+D4)", "birefringence": "0.098 (in PBEsol+U, on the structure from r²SCAN+D4)", "lowest_optical_vibration_at_Γ_in_cm⁻¹": "82 (in r²SCAN+D4)", "highest_vibration_at_Γ_without_the_longitudinal_shift_in_cm⁻¹": "350 (in r²SCAN+D4)", "highest_vibration_at_Γ_with_the_longitudinal_shift_in_cm⁻¹": 351}, "structure": {"cell": {"a": 5.353, "c": 10.671}, "sites": [["Cu", "4d", 0, 0.5, 0.25], ["Co", "2a", 0, 0, 0], ["Sn", "2b", 0, 0, 0.5], ["S", "8i", 0.2361, 0.2361, 0.1316]], "relaxed_in": "r²SCAN+D4", "starting_structure": "a measured one from the Crystallography Open Database"}, "notes_on_the_results": {"notes": ["Our DFT code calculated the vibrations at Γ and the Born charges in r²SCAN+D4, from the forces and the Berry phases with atoms moved, for the relaxed crystal, in its magnetic order and averaged over that order's domains. Perturbation theory here doesn't take that functional with spin, so the electronic permittivity is PBEsol+U's, on the same structure. HSE06 gave no electronic permittivity. The response to a field didn't converge with the k-points of our usual mesh, and no finer one was run. So PBEsol stood in, with a U of 3.32 eV on Co. In our tests PBEsol+U's value was 8 to 34% above HSE06's in seven magnets, so it doesn't compare well with another crystal's in HSE06.", "Electronic permittivity ε∞, with the ions held: 12.62 in the plane of a and b and 13.32 along c, with a mean of 12.85. Well below the gap and above the vibrations, the mean gives a refractive index of 3.585, and the birefringence is 0.098, with the higher index for a field along c.", "Born charges in e, as means over directions: Cu +0.58, Co +1.29 (principal values +1.00, +1.43 and +1.43), Sn +3.25 (principal values +2.82, +3.47 and +3.47), S −1.43 (principal values −2.24, −1.17 and −0.87).", "Static permittivity, with the ions free and the cell held: 14.7 in the plane of a and b and 14.5 along c, with a mean of 14.6. Of the 1.76 that the ions add to the mean, 0.52 comes from the vibration at 334 cm⁻¹ (kinetic energy 82% S and 16% Sn), 0.42 from that at 261 cm⁻¹ (73% S and 22% Cu) and 0.24 from that at 320 cm⁻¹ (60% S and 30% Co). The lowest vibration that adds 0.1 or more is at 82 cm⁻¹ (47% Cu, 27% Sn and 17% S), and adds 0.10. The polar vibrations' mean frequency, weighted by what each adds and taken over inverse squares, is 191 cm⁻¹.", "Optical vibrations at Γ, without the longitudinal shift, in cm⁻¹: 82* (×2), 90, 109* (×2), 111*, 163*, 171* (×2), 261* (×2), 289, 294, 313, 316* (×2), 320*, 322, 334* (×2), 350*. Those marked * are infrared-active. The lowest one's kinetic energy is 47% Cu, 27% Sn and 17% S, and the highest one's 85% S. With the field that a long polar wave brings, the highest frequency in any direction is 351 cm⁻¹.", "For comparison, the crystal was relaxed again and calculated wholly in PBEsol, with a U of 3.32 eV on Co, without dispersion forces. Its volume there is 0.4% smaller. That gives a mean electronic permittivity of 13.13 and a static one of 15.0, with the lowest vibration at 80 cm⁻¹."], "on_the_method": {"caveats": ["Our DFT code calculated the vibrations at Γ and the Born charges in r²SCAN+D4, from the forces and the Berry phases with atoms moved, for the relaxed crystal, in its magnetic order and averaged over that order's domains. Perturbation theory here doesn't take that functional with spin, so the electronic permittivity is PBEsol+U's, on the same structure. HSE06 gave no electronic permittivity. The response to a field didn't converge with the k-points of our usual mesh, and no finer one was run. So PBEsol stood in, with a U of 3.32 eV on Co. In our tests PBEsol+U's value was 8 to 34% above HSE06's in seven magnets, so it doesn't compare well with another crystal's in HSE06."]}}, "run_times": {"this_calculation": ["Our DFT code, r²SCAN+D4 finite-difference Γ-point phonons with their ground state (16 atoms, 144 k-points, spin-polarised): 42 min on 16 vCPUs (AMD EPYC).", "Our DFT code, r²SCAN+D4 single point with Berry-phase polarisation, 25 runs (16 atoms, 7×7×7 k-mesh, spin-polarised): 4.3 to 17 min each on 16 vCPUs, summing to 3.4 h.", "Our DFT code, HSE06 single point (16 atoms, 30 k-points, spin-polarised): 1.9 min on 16 vCPUs (Intel Xeon).", "Our DFT code, HSE06 DFPT permittivity and Born charges with their ground state (16 atoms, 30 k-points, spin-polarised): 41 min on 32 vCPUs (AMD EPYC).", "Our DFT code, PBEsol+U single point, 6 runs (16 atoms, spin-polarised): from 11 s to 24 s (both of those: 25 k-points, light settings) on 4 vCPUs (Intel Xeon), summing to 97 s.", "Our DFT code, PBEsol+U single point, 3 runs (16 atoms, spin-polarised): from 14 s to 23 s (both of those: 144 k-points) on 16 vCPUs, summing to 57 s.", "Our DFT code, PBEsol+U search for the lowest filling of the orbitals, 3 runs (16 atoms, 15 k-points, spin-polarised, light settings): 19 to 22 s each on 4 vCPUs (Intel Xeon), summing to 62 s.", "Our DFT code, PBEsol+U single point with band energies, 4 runs (16 atoms, 144 k-points, spin-polarised): from 24 s (bands at 21 k-points) to 57 s (bands at 142 k-points) on 16 vCPUs, summing to 3.0 min.", "Our DFT code, PBEsol+U DFPT permittivity and Born charges with their ground state (16 atoms, 144 k-points, spin-polarised): 17 min on 32 vCPUs (AMD EPYC).", "Our DFT code, PBEsol+U relaxation (16 atoms, 64 k-points, spin-polarised, 5 steps): 15 s on 16 vCPUs (AMD EPYC).", "Our DFT code, PBEsol+U DFPT Γ-point phonons, permittivity and Born charges with their ground state (16 atoms, 144 k-points, spin-polarised): 86 min on 32 vCPUs (AMD EPYC).", "Together these used 144 vCPU-hours."]}}